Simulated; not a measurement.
{"formula": "Ag", "space_group": "Fm-3m", "property": "sound speeds, the Debye temperature, and rough estimates of the thermal conductivity", "method": {"name": "Christoffel's equation for sound, starting from the crystal as relaxed in AM05", "program": "VASP 6.6.1", "run_in": "AM05", "by_quantity": ["Debye temperature, longitudinal speed of sound, transverse speed of sound: AM05, from the elastic constants"], "in_general": "The elastic constants, from strained cells in the ground state's own method, give the speeds and the Debye temperature. Cahill's model gives the conductivity of a glass, and Slack's formula a rough one for the crystal, with no scattering calculated and the anharmonicity guessed from Poisson's ratio. In our test on 51 measured crystals, with r²SCAN's elastic constants, Slack's was typically off by a factor of 2.6, either way. The ground state's own program gives the stresses. Our own scripts fit the elastic constants to them, and apply the published formulas."}, "values": {"longitudinal_sound_speed_of_a_polycrystal_in_km/s": 3.9, "shear_sound_speed_of_a_polycrystal_in_km/s": 1.82, "Debye_mean_of_the_sound_speeds_in_km/s": 2.01, "highest_sound_speed_in_any_direction_in_km/s": 4.19, "lowest_sound_speed_in_any_direction_in_km/s": 1.32, "acoustic_impedance_of_a_polycrystal_in_MRayl": 41.9, "Debye_temperature_from_the_elastic_constants_in_K": 235, "least_lattice_thermal_conductivity_at_300_K_by_Cahill's_model_in_W/(m_K)": 0.61, "lattice_thermal_conductivity_at_300_K_by_Slack's_formula_in_W/(m_K)": null}, "structure": {"cell": {"a": 4.054}, "sites": [["Ag", "4a", 0, 0, 0]], "relaxed_in": "AM05", "starting_structure": "a measured one from the Crystallography Open Database"}, "notes_on_the_results": {"notes": ["Sound, from the elastic constants by VASP's AM05: in a polycrystal 3.90 km/s lengthwise and 1.82 in shear, from a bulk modulus of 116 GPa, a shear modulus of 35.6 GPa and a density of 10.76 g/cm³. Its acoustic impedance is 41.9 MRayl.", "The three waves' speeds in km/s are 3.62, 2.25 and 2.25 along a. Over all directions they range from 1.32 to 4.19.", "Debye temperature: 235 K, from a mean speed of 2.01 km/s, which is over the single crystal's directions and weights the slowest waves most.", "Cahill's model gives 0.61 W/(m K) at 300 K for the conductivity that its lattice would have as a glass, which is roughly the least that it could have.", "In AM05 it is a metal, whose electrons carry and scatter heat, so Slack's estimate is left out."]}, "run_times": {"this_calculation": ["The learned potential PET-OMat, finite-difference Hessian to precondition DFT's relaxation, 2 runs (1 atom): 1 s each on 4 vCPUs (AMD EPYC).", "VASP, AM05 relaxation in a fixed cell for the elastic constants, 2 runs (1 atom, 28×28×28 k-mesh, 1 step): 86 s to 1.8 min each on 16 vCPUs (AMD EPYC).", "Together these used 51 vCPU-minutes."]}}